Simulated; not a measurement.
{"material": "Hg₀.₀₆₂₅Zn₀.₉₃₇₅Se₀.₁₈₇₅Te₀.₈₁₂₅/In₀.₃₇₅Al₀.₆₂₅P₀.₁₂₅Sb₀.₈₇₅ on InAs(110)", "family": "junctions between semiconductors of different families", "design": {"substrate": "InAs", "face": "110", "first": "Hg0.0625Zn0.9375Se0.1875Te0.8125", "second": "In0.375Al0.625P0.125Sb0.875"}, "junction": "Hg₀.₀₆₂₅Zn₀.₉₃₇₅Se₀.₁₈₇₅Te₀.₈₁₂₅/In₀.₃₇₅Al₀.₆₂₅P₀.₁₂₅Sb₀.₈₇₅ on InAs(110)", "substrate": "InAs", "face": "110", "method": "VASP. Each layer is strained to the substrate's lattice and relaxed in r²SCAN+rVV10. Its band edges are HSE06's, plus the shift that spin–orbit coupling gives the valence edge in r²SCAN. A superlattice of the two, relaxed in r²SCAN, lines them up. An alloy's conduction edge is the centre of its lowest unfolded valley. Its valence edge comes from the centre of its cell's three top levels, split again by the standard three-band formula, with its parents' calculated splitting under this strain and the cell's own strength of spin–orbit coupling.", "check_against_measurements": {"summary": "Against 14 measured junctions between families, the barrier for holes missed by 0.38 eV on average and by up to 0.75. Ten have germanium or its tin alloy as one side, six of them from one laboratory, and all ten steps came out too large in size. Only two join a III–V to a II–VI, and both came out about 0.2 eV too small. The other two, with silicon and copper chloride, came out 0.6 eV too small, and silicon-rich layers were left out of these rules after that was seen. Ten were measured on (001), where the offset depends on the interface's make-up, and all were calculated on (110). Barriers for electrons missed by 0.34 on average, their changes were no better than predicting none, and the gaps weren't scored.", "properties": {"barrier for holes": {"bar": "missed, with values 0.38 eV off on average against a bar of 0.34, though its error in a change is 0.17 where predicting no change has 0.49", "least_change_taken_as_resolved": "0.65 eV"}}, "failed": {"barrier for electrons": "an error in a change of 0.34 eV, against a bar of 0.17 and 0.33 for predicting no change"}}, "limits": "The atoms are at rest and the interfaces abrupt. Each layer is taken as coherent and uniform, whether or not it could be grown so. This method's gaps are mostly too small, by up to about 0.3 eV in cubic III–V compounds, 0.5 in cubic II–VI ones and 0.9 in ZnO, so it can close a narrow gap that is really open. Real interfaces between families mix and dope each other, which is left out. Against the centre of the top levels in cells of 256 atoms, in r²SCAN without spin–orbit coupling, an alloy's valence edge was mostly within 0.04 eV, but up to 0.12 too low in alloys of very unlike anions, whose highest, partly localised level lay up to 0.18 above it. The small cell also mixes the valleys, so the conduction edge can lie 0.3 eV above the cell's lowest level, and is then uncertain by about 0.1.", "definition": "A barrier is the step in energy that a carrier meets in passing from the first layer into the second, as the mean of the superlattice's two interfaces. For electrons it is the second layer's conduction edge less the first's, and for holes the first layer's valence edge less the second's.", "barriers_eV": {"HSE06": {"electrons": 0.126, "holes": -0.688}, "HSE06 with spin–orbit coupling": {"electrons": 0.126, "holes": -0.638}}, "alignment_as_calculated": "of type II, with electrons in the first layer and holes in the second, whose edges lie 0.98 eV apart, though its smaller barrier is near enough to zero for the method's error to change the type", "first_layer": {"material": "Hg0.0625Zn0.9375Se0.1875Te0.8125", "cell": "one special quasirandom structure of 32 atoms", "unstrained_a_by_Vegards_law_A": 6.033, "mean_strain_in_plane_percent": 0.88, "strain_along_growth_axis_percent": -0.57, "mean_tensile_stress_in_plane_GPa": 0.9, "mean_bond_lengths_A": {"Hg–Se": 2.688, "Hg–Te": 2.792, "Zn–Se": 2.502, "Zn–Te": 2.641}, "band_gap_eV": {"HSE06": 1.835, "HSE06 with spin–orbit coupling": 1.615}, "HSE06_valleys_above_conduction_edge_eV": {"Γ": [0.0], "L": [0.69, 0.67, 0.79, 0.79], "X": [1.17, 1.17, 1.13], "Δ": [1.16, 1.16, 1.15]}, "splitting_of_top_two_valence_bands_from_its_parents_under_this_strain_eV": 0.064, "small_cells_own_highest_level_above_the_valence_edge_eV": 0.004, "structure_before_relaxing": {"cell_A": [[8.607, 0.0, 0.0], [0.0, 12.172, 0.0], [0.0, 0.0, 8.487]], "symbols": ["Hg", "Se", "Zn", "Te", "Zn", "Te", "Zn", "Te", "Zn", "Te", "Zn", "Te", "Zn", "Te", "Zn", "Te", "Zn", "Se", "Zn", "Te", "Zn", "Te", "Zn", "Te", "Zn", "Se", "Zn", "Te", "Zn", "Te", "Zn", "Te"], "positions_A": [[0.0, 0.0, 1.061], [0.0, 1.522, 3.183], [2.152, 3.043, 3.183], [2.152, 4.564, 1.061], [0.0, 0.0, 5.305], [0.0, 1.522, 7.426], [2.152, 3.043, 7.426], [2.152, 4.564, 5.305], [0.0, 6.086, 1.061], [0.0, 7.608, 3.183], [2.152, 9.129, 3.183], [2.152, 10.65, 1.061], [0.0, 6.086, 5.305], [0.0, 7.608, 7.426], [2.152, 9.129, 7.426], [2.152, 10.65, 5.305], [4.303, 0.0, 1.061], [4.303, 1.522, 3.183], [6.455, 3.043, 3.183], [6.455, 4.564, 1.061], [4.303, 0.0, 5.305], [4.303, 1.522, 7.426], [6.455, 3.043, 7.426], [6.455, 4.564, 5.305], [4.303, 6.086, 1.061], [4.303, 7.608, 3.183], [6.455, 9.129, 3.183], [6.455, 10.65, 1.061], [4.303, 6.086, 5.305], [4.303, 7.608, 7.426], [6.455, 9.129, 7.426], [6.455, 10.65, 5.305]]}, "structure_after_relaxing": {"cell_A": [[8.607, 0.0, 0.0], [0.0, 12.172, 0.0], [0.0, 0.0, 8.483]], "symbols": ["Hg", "Se", "Zn", "Te", "Zn", "Te", "Zn", "Te", "Zn", "Te", "Zn", "Te", "Zn", "Te", "Zn", "Te", "Zn", "Se", "Zn", "Te", "Zn", "Te", "Zn", "Te", "Zn", "Se", "Zn", "Te", "Zn", "Te", "Zn", "Te"], "positions_A": [[-0.0, 0.017, 1.132], [0.0, 1.625, 3.286], [2.158, 2.914, 3.203], [2.168, 4.546, 1.115], [0.0, 0.054, 5.187], [-0.0, 1.624, 7.321], [2.192, 3.091, 7.417], [2.179, 4.571, 5.257], [0.0, 6.054, 1.078], [-0.0, 7.62, 3.183], [2.264, 9.018, 3.204], [2.278, 10.585, 1.1], [0.0, 6.055, 5.285], [-0.0, 7.612, 7.421], [2.168, 9.138, 7.391], [2.165, 10.687, 5.251], [4.303, 0.089, 1.175], [4.303, 1.545, 3.189], [6.449, 2.914, 3.203], [6.439, 4.546, 1.115], [4.303, 0.077, 5.201], [4.303, 1.524, 7.429], [6.415, 3.091, 7.417], [6.428, 4.571, 5.257], [4.304, 6.123, 1.168], [4.303, 7.582, 3.193], [6.343, 9.018, 3.204], [6.329, 10.585, 1.1], [4.303, 6.127, 5.197], [4.303, 7.581, 7.411], [6.439, 9.138, 7.391], [6.442, 10.687, 5.251]]}}, "second_layer": {"material": "In0.375Al0.625P0.125Sb0.875", "cell": "one special quasirandom structure of 32 atoms", "unstrained_a_by_Vegards_law_A": 6.216, "mean_strain_in_plane_percent": -2.09, "strain_along_growth_axis_percent": 1.44, "mean_tensile_stress_in_plane_GPa": -2.1, "mean_bond_lengths_A": {"Al–P": 2.453, "Al–Sb": 2.648, "In–P": 2.583, "In–Sb": 2.775}, "band_gap_eV": {"HSE06": 1.273, "HSE06 with spin–orbit coupling": 1.103}, "HSE06_valleys_above_conduction_edge_eV": {"X": [0.31, 0.3, 0.0], "Δ": [0.31, 0.3, 0.01], "L": [0.41, 0.4, 0.07, 0.07], "Γ": [0.17]}, "splitting_of_top_two_valence_bands_from_its_parents_under_this_strain_eV": 0.156, "small_cells_own_highest_level_above_the_valence_edge_eV": 0.031, "structure_before_relaxing": {"cell_A": [[8.607, 0.0, 0.0], [0.0, 12.172, 0.0], [0.0, 0.0, 8.903]], "symbols": ["In", "Sb", "Al", "Sb", "In", "P", "Al", "Sb", "In", "Sb", "In", "Sb", "Al", "Sb", "In", "Sb", "In", "Sb", "Al", "Sb", "Al", "P", "Al", "Sb", "Al", "Sb", "Al", "Sb", "Al", "Sb", "Al", "Sb"], "positions_A": [[0.0, 0.0, 1.113], [0.0, 1.522, 3.339], [2.152, 3.043, 3.339], [2.152, 4.564, 1.113], [0.0, 0.0, 5.564], [0.0, 1.522, 7.79], [2.152, 3.043, 7.79], [2.152, 4.564, 5.564], [0.0, 6.086, 1.113], [0.0, 7.608, 3.339], [2.152, 9.129, 3.339], [2.152, 10.65, 1.113], [0.0, 6.086, 5.564], [0.0, 7.608, 7.79], [2.152, 9.129, 7.79], [2.152, 10.65, 5.564], [4.303, 0.0, 1.113], [4.303, 1.522, 3.339], [6.455, 3.043, 3.339], [6.455, 4.564, 1.113], [4.303, 0.0, 5.564], [4.303, 1.522, 7.79], [6.455, 3.043, 7.79], [6.455, 4.564, 5.564], [4.303, 6.086, 1.113], [4.303, 7.608, 3.339], [6.455, 9.129, 3.339], [6.455, 10.65, 1.113], [4.303, 6.086, 5.564], [4.303, 7.608, 7.79], [6.455, 9.129, 7.79], [6.455, 10.65, 5.564]]}, "structure_after_relaxing": {"cell_A": [[8.607, 0.0, 0.0], [0.0, 12.172, 0.0], [0.0, 0.0, 8.917]], "symbols": ["In", "Sb", "Al", "Sb", "In", "P", "Al", "Sb", "In", "Sb", "In", "Sb", "Al", "Sb", "In", "Sb", "In", "Sb", "Al", "Sb", "Al", "P", "Al", "Sb", "Al", "Sb", "Al", "Sb", "Al", "Sb", "Al", "Sb"], "positions_A": [[-0.05, 0.196, 0.951], [-0.009, 1.648, 3.34], [2.187, 3.085, 3.362], [2.238, 4.398, 1.058], [-0.047, 0.179, 5.723], [-0.014, 1.712, 7.79], [2.17, 2.87, 7.763], [2.152, 4.495, 5.617], [-0.021, 6.023, 1.105], [-0.075, 7.582, 3.443], [2.189, 9.197, 3.385], [2.146, 10.722, 1.069], [-0.02, 6.014, 5.588], [-0.085, 7.558, 7.708], [2.186, 9.096, 7.774], [2.25, 10.827, 5.636], [4.346, 0.191, 0.958], [4.319, 1.545, 3.445], [6.425, 3.092, 3.362], [6.365, 4.364, 1.057], [4.342, 0.209, 5.765], [4.324, 1.626, 7.702], [6.443, 2.874, 7.762], [6.457, 4.463, 5.616], [4.324, 6.005, 1.094], [4.381, 7.472, 3.342], [6.419, 9.173, 3.381], [6.453, 10.556, 1.082], [4.325, 6.01, 5.588], [4.393, 7.456, 7.802], [6.423, 9.113, 7.781], [6.346, 10.66, 5.627]]}}, "superlattice_before_relaxing": {"cell_A": [[8.607, 0.0, 0.0], [0.0, 12.172, 0.0], [0.0, 0.0, 34.801]], "symbols": ["Hg", "Se", "Zn", "Te", "Zn", "Te", "Zn", "Te", "Zn", "Te", "Zn", "Te", "Zn", "Te", "Zn", "Te", "Zn", "Se", "Zn", "Te", "Zn", "Te", "Zn", "Te", "Zn", "Se", "Zn", "Te", "Zn", "Te", "Zn", "Te", "Hg", "Se", "Zn", "Te", "Zn", "Te", "Zn", "Te", "Zn", "Te", "Zn", "Te", "Zn", "Te", "Zn", "Te", "Zn", "Se", "Zn", "Te", "Zn", "Te", "Zn", "Te", "Zn", "Se", "Zn", "Te", "Zn", "Te", "Zn", "Te", "In", "Sb", "Al", "Sb", "In", "P", "Al", "Sb", "In", "Sb", "In", "Sb", "Al", "Sb", "In", "Sb", "In", "Sb", "Al", "Sb", "Al", "P", "Al", "Sb", "Al", "Sb", "Al", "Sb", "Al", "Sb", "Al", "Sb", "In", "Sb", "Al", "Sb", "In", "P", "Al", "Sb", "In", "Sb", "In", "Sb", "Al", "Sb", "In", "Sb", "In", "Sb", "Al", "Sb", "Al", "P", "Al", "Sb", "Al", "Sb", "Al", "Sb", "Al", "Sb", "Al", "Sb"], "positions_A": [[8.607, 0.017, 1.132], [8.607, 1.625, 3.286], [2.158, 2.914, 3.203], [2.168, 4.546, 1.115], [0.0, 0.054, 5.187], [8.607, 1.624, 7.321], [2.192, 3.091, 7.417], [2.179, 4.571, 5.257], [0.0, 6.054, 1.078], [8.607, 7.62, 3.183], [2.264, 9.018, 3.204], [2.278, 10.585, 1.1], [8.607, 6.055, 5.285], [8.607, 7.612, 7.421], [2.168, 9.138, 7.391], [2.165, 10.687, 5.251], [4.303, 0.089, 1.175], [4.303, 1.545, 3.189], [6.449, 2.914, 3.203], [6.439, 4.546, 1.115], [4.303, 0.077, 5.201], [4.303, 1.524, 7.429], [6.415, 3.091, 7.417], [6.428, 4.571, 5.257], [4.304, 6.123, 1.168], [4.303, 7.582, 3.193], [6.343, 9.018, 3.204], [6.329, 10.585, 1.1], [4.303, 6.127, 5.197], [4.303, 7.581, 7.411], [6.439, 9.138, 7.391], [6.442, 10.687, 5.251], [8.607, 0.017, 9.615], [8.607, 1.625, 11.77], [2.158, 2.914, 11.687], [2.168, 4.546, 9.598], [0.0, 0.054, 13.67], [8.607, 1.624, 15.804], [2.192, 3.091, 15.9], [2.179, 4.571, 13.74], [0.0, 6.054, 9.562], [8.607, 7.62, 11.666], [2.264, 9.018, 11.687], [2.278, 10.585, 9.584], [8.607, 6.055, 13.768], [8.607, 7.612, 15.905], [2.168, 9.138, 15.874], [2.165, 10.687, 13.734], [4.303, 0.089, 9.659], [4.303, 1.545, 11.672], [6.449, 2.914, 11.687], [6.439, 4.546, 9.598], [4.303, 0.077, 13.684], [4.303, 1.524, 15.912], [6.415, 3.091, 15.9], [6.428, 4.571, 13.74], [4.304, 6.123, 9.651], [4.303, 7.582, 11.677], [6.343, 9.018, 11.687], [6.329, 10.585, 9.584], [4.303, 6.127, 13.68], [4.303, 7.581, 15.894], [6.439, 9.138, 15.874], [6.442, 10.687, 13.734], [8.557, 0.196, 17.917], [8.598, 1.648, 20.307], [2.187, 3.085, 20.329], [2.238, 4.398, 18.024], [8.56, 0.179, 22.689], [8.593, 1.712, 24.756], [2.17, 2.87, 24.73], [2.152, 4.495, 22.583], [8.586, 6.023, 18.072], [8.532, 7.582, 20.409], [2.189, 9.197, 20.351], [2.146, 10.722, 18.036], [8.587, 6.014, 22.554], [8.522, 7.558, 24.674], [2.186, 9.096, 24.74], [2.25, 10.827, 22.603], [4.346, 0.191, 17.924], [4.319, 1.545, 20.411], [6.425, 3.092, 20.328], [6.365, 4.364, 18.023], [4.342, 0.209, 22.731], [4.324, 1.626, 24.669], [6.443, 2.874, 24.729], [6.457, 4.463, 22.582], [4.324, 6.005, 18.061], [4.381, 7.472, 20.308], [6.419, 9.173, 20.348], [6.453, 10.556, 18.048], [4.325, 6.01, 22.554], [4.393, 7.456, 24.768], [6.423, 9.113, 24.748], [6.346, 10.66, 22.594], [8.557, 0.196, 26.834], [8.598, 1.648, 29.224], [2.187, 3.085, 29.246], [2.238, 4.398, 26.941], [8.56, 0.179, 31.606], [8.593, 1.712, 33.673], [2.17, 2.87, 33.647], [2.152, 4.495, 31.5], [8.586, 6.023, 26.989], [8.532, 7.582, 29.326], [2.189, 9.197, 29.268], [2.146, 10.722, 26.953], [8.587, 6.014, 31.471], [8.522, 7.558, 33.591], [2.186, 9.096, 33.657], [2.25, 10.827, 31.52], [4.346, 0.191, 26.841], [4.319, 1.545, 29.328], [6.425, 3.092, 29.245], [6.365, 4.364, 26.94], [4.342, 0.209, 31.648], [4.324, 1.626, 33.586], [6.443, 2.874, 33.646], [6.457, 4.463, 31.499], [4.324, 6.005, 26.978], [4.381, 7.472, 29.225], [6.419, 9.173, 29.265], [6.453, 10.556, 26.965], [4.325, 6.01, 31.471], [4.393, 7.456, 33.686], [6.423, 9.113, 33.665], [6.346, 10.66, 31.511]]}, "superlattice_after_relaxing": {"cell_A": [[8.607, 0.0, 0.0], [0.0, 12.172, 0.0], [0.0, 0.0, 34.801]], "symbols": ["Hg", "Se", "Zn", "Te", "Zn", "Te", "Zn", "Te", "Zn", "Te", "Zn", "Te", "Zn", "Te", "Zn", "Te", "Zn", "Se", "Zn", "Te", "Zn", "Te", "Zn", "Te", "Zn", "Se", "Zn", "Te", "Zn", "Te", "Zn", "Te", "Hg", "Se", "Zn", "Te", "Zn", "Te", "Zn", "Te", "Zn", "Te", "Zn", "Te", "Zn", "Te", "Zn", "Te", "Zn", "Se", "Zn", "Te", "Zn", "Te", "Zn", "Te", "Zn", "Se", "Zn", "Te", "Zn", "Te", "Zn", "Te", "In", "Sb", "Al", "Sb", "In", "P", "Al", "Sb", "In", "Sb", "In", "Sb", "Al", "Sb", "In", "Sb", "In", "Sb", "Al", "Sb", "Al", "P", "Al", "Sb", "Al", "Sb", "Al", "Sb", "Al", "Sb", "Al", "Sb", "In", "Sb", "Al", "Sb", "In", "P", "Al", "Sb", "In", "Sb", "In", "Sb", "Al", "Sb", "In", "Sb", "In", "Sb", "Al", "Sb", "Al", "P", "Al", "Sb", "Al", "Sb", "Al", "Sb", "Al", "Sb", "Al", "Sb"], "positions_A": [[8.614, 0.244, 0.779], [8.61, 1.517, 3.229], [2.155, 2.798, 3.184], [2.168, 4.395, 1.049], [0.015, -0.034, 5.128], [8.616, 1.56, 7.252], [2.203, 3.03, 7.348], [2.194, 4.522, 5.185], [-0.018, 5.937, 0.993], [8.617, 7.544, 3.093], [2.266, 8.981, 3.151], [2.268, 10.745, 1.175], [8.626, 6.017, 5.228], [8.622, 7.55, 7.374], [2.189, 9.064, 7.359], [2.177, 10.601, 5.226], [4.318, 0.258, 0.879], [4.317, 1.464, 3.109], [6.462, 2.79, 3.214], [6.438, 4.37, 1.085], [4.318, -0.019, 5.109], [4.316, 1.459, 7.332], [6.425, 3.031, 7.347], [6.443, 4.53, 5.194], [4.321, 6.012, 1.105], [4.306, 7.521, 3.113], [6.352, 8.97, 3.098], [6.352, 10.667, 1.03], [4.318, 6.092, 5.138], [4.319, 7.509, 7.371], [6.449, 9.069, 7.344], [6.455, 10.595, 5.182], [8.615, -0.048, 9.55], [8.609, 1.56, 11.721], [2.161, 2.852, 11.645], [2.18, 4.475, 9.544], [-0.004, -0.018, 13.613], [8.6, 1.549, 15.77], [2.167, 3.059, 15.951], [2.178, 4.485, 13.721], [0.014, 5.983, 9.505], [8.612, 7.554, 11.606], [2.268, 8.953, 11.624], [2.295, 10.529, 9.528], [8.612, 5.958, 13.686], [8.606, 7.604, 15.761], [2.153, 9.127, 15.803], [2.175, 10.639, 13.644], [4.32, 0.04, 9.572], [4.31, 1.489, 11.587], [6.454, 2.851, 11.631], [6.453, 4.476, 9.538], [4.312, 0.018, 13.591], [4.308, 1.517, 15.783], [6.439, 3.057, 15.9], [6.433, 4.496, 13.693], [4.32, 6.049, 9.608], [4.306, 7.509, 11.637], [6.346, 8.954, 11.654], [6.335, 10.519, 9.536], [4.302, 6.038, 13.633], [4.303, 7.568, 15.826], [6.453, 9.134, 15.906], [6.436, 10.623, 13.703], [8.583, 0.037, 18.175], [8.598, 1.754, 20.355], [2.188, 3.199, 20.363], [2.242, 4.544, 18.086], [8.552, 0.275, 22.74], [8.586, 1.781, 24.821], [2.162, 2.932, 24.805], [2.146, 4.541, 22.658], [8.592, 6.136, 18.206], [8.529, 7.664, 20.545], [2.191, 9.251, 20.388], [2.14, 10.551, 17.946], [8.576, 6.046, 22.64], [8.512, 7.619, 24.74], [2.176, 9.168, 24.755], [2.243, 10.918, 22.622], [4.316, 0.012, 18.222], [4.309, 1.641, 20.499], [6.413, 3.202, 20.313], [6.357, 4.527, 18.032], [4.333, 0.301, 22.818], [4.313, 1.692, 24.763], [6.433, 2.935, 24.795], [6.449, 4.492, 22.627], [4.311, 6.148, 18.109], [4.378, 7.535, 20.397], [6.409, 9.221, 20.47], [6.458, 10.464, 18.134], [4.321, 6.045, 22.612], [4.387, 7.525, 24.804], [6.417, 9.182, 24.803], [6.336, 10.757, 22.673], [8.553, 0.25, 26.878], [8.593, 1.719, 29.251], [2.185, 3.15, 29.298], [2.235, 4.47, 27.001], [8.548, 0.237, 31.617], [8.594, 1.807, 33.647], [2.188, 2.909, 33.624], [2.149, 4.584, 31.532], [8.579, 6.091, 27.062], [8.522, 7.644, 29.4], [2.179, 9.26, 29.329], [2.137, 10.768, 26.998], [8.575, 6.105, 31.564], [8.5, 7.539, 33.764], [2.168, 9.093, 33.702], [2.236, 10.876, 31.602], [4.333, 0.243, 26.924], [4.308, 1.597, 29.415], [6.411, 3.151, 29.297], [6.353, 4.437, 26.998], [4.335, 0.258, 31.742], [4.312, 1.625, 33.713], [6.414, 2.91, 33.653], [6.445, 4.538, 31.543], [4.315, 6.082, 27.02], [4.374, 7.542, 29.266], [6.413, 9.232, 29.309], [6.447, 10.618, 27.021], [4.321, 6.099, 31.519], [4.392, 7.475, 33.766], [6.414, 9.132, 33.679], [6.34, 10.71, 31.553]]}, "run_times": ["r²SCAN+rVV10 relaxation of a strained layer in VASP, 2 runs (32 atoms): 2,066 to 2,752 s each on 16 vCPUs (AMD EPYC).", "r²SCAN and HSE06 levels of a strained layer in VASP, 2 runs (32 atoms): 1,264 to 3,041 s each on 16 vCPUs (AMD EPYC).", "r²SCAN levels of a strained layer, without and with spin–orbit coupling, in VASP, 2 runs (32 atoms): 726 to 1,135 s each on 16 vCPUs (AMD EPYC, Intel Xeon).", "r²SCAN relaxation of the superlattice in VASP (128 atoms): 4,452 s on 60 vCPUs (AMD EPYC)."]}